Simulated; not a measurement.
{"formula": "La2Ir4Ge3P", "space_group": "P-4m2", "property": "plasma frequency and Fermi velocity", "method": {"name": "r²SCAN", "program": "The DFT code and BoltzTraP2 26.3.1", "known_error": "In our tests on 28 metals, its plasma frequencies missed the measured ones by 13% in the median and were mostly too high, most of all in the magnets Fe and FeSn, at 1.7 and 2.6 times the measured."}, "notes": ["BoltzTraP2 interpolated the bands from 288 irreducible k-points. The sums over the Fermi surface are at 300 K, without spin–orbit coupling. The plasma frequency is Drude's, unscreened. All electrons are taken to have one mean free path λ, which isn't calculated. Correlations that make electrons heavier are left out."], "structure": {"cell": {"a": 4.298, "c": 9.937}, "sites": [["La", "2g", 0, 0.5, 0.2608], ["Ir", "1a", 0, 0, 0], ["Ir", "1b", 0.5, 0.5, 0], ["Ir", "2g", 0, 0.5, 0.615], ["Ge", "1c", 0.5, 0.5, 0.5], ["Ge", "2g", 0, 0.5, 0.8681], ["P", "1d", 0, 0, 0.5]], "relaxed_in": "r²SCAN", "starting_structure": "a calculated one from the Alexandria database"}, "values": {"plasma_frequency_eV": 3.3, "rms_fermi_velocity_1e5_m_per_s": 4.62, "resistivity_times_mean_free_path_1e-16_ohm_m2": 21.6, "lowest_plasma_frequency_eV": 1.66, "highest_plasma_frequency_eV": 3.87, "resistivity_times_mean_free_path_along_best_axis_1e-16_ohm_m2": 15.8, "resistivity_times_mean_free_path_along_worst_axis_1e-16_ohm_m2": 85.4}, "ground_state": {"method": "r²SCAN", "program": "dft", "energy_above_hull_meV_per_atom": 2, "magnetic_order": "none"}, "notes_on_the_results": {"notes": ["The plasma frequency is 3.87 eV in the ab plane and 1.66 along c, with a root mean square of 3.30. On their own k-mesh, these sums have 0.36 states per eV and atom at the Fermi level.", "The resistivity times λ is 15.8 × 10⁻¹⁶ Ω m² in the ab plane and 85.4 along c, with a harmonic mean of 21.6."]}, "run_times": {"this_property": ["r²SCAN single point with band energies (10 atoms, 256 k-points, bands at 50 k-points): 23 s on 4 vCPUs (AMD EPYC).", "r²SCAN single point with band energies, 4 runs (10 atoms, 256 k-points): from 15 s (bands at 126 k-points) to 29 s (bands at 320 k-points) on 16 vCPUs (AMD EPYC), summing to 92 s.", "BoltzTraP2, band interpolation and Boltzmann transport, 3 runs (10 atoms): from 4 s (6 bands, 50 irreducible k-points) to 5 s (7 bands, 288 irreducible k-points) on 4 vCPUs (AMD EPYC), summing to 14 s.", "Together these used 27 vCPU-minutes."]}}